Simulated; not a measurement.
{"formula": "BiVO4", "space_group": "I4_1/a", "property": "an insulator's quasiparticle gap, as photoemission measures it", "method": {"name": "G₀W₀, starting from the crystal as relaxed in r²SCAN", "program": "dft", "settings": {"start": "PBE"}, "as_run": ["G₀W₀ from PBE, by the DFT code, on the structure that r²SCAN relaxed in the DFT code, with the screening's full dependence on frequency and without spin–orbit coupling or phonons."], "by_quantity": ["band gap, least direct gap: G₀W₀ from PBE"], "in_general": "One step of many-body perturbation theory corrects a starting functional's band edges for screened exchange and correlation. Excitons, phonons and spin–orbit coupling, which usually lower absorption edges, are left out. Started from r²SCAN it averaged 0.1 eV above 24 simple solids' measured gaps, and started from HSE06 0.3, scattering by 0.2. Those tests extrapolated the basis, where this calculation takes the DFT code's correction for it, and their errors needn't hold where compact d or f levels form a band edge. The DFT code calculates the quasiparticle levels. Our own scripts extrapolate them in k-points, apply the DFT code's correction for the incomplete basis, interpolate the corrections onto the crystal's denser bands, and for heavy atoms may estimate spin–orbit coupling from its effect in r²SCAN.", "caveats": ["One step of GW depends on its start. From PBE it usually leaves gaps too narrow, most with shallow filled d levels, or where it more than doubles PBE's gap."]}, "notes": ["G₀W₀ from PBE, by the DFT code, on the structure that r²SCAN relaxed in the DFT code, with the screening's full dependence on frequency and without spin–orbit coupling or phonons."], "caution": "Some of these results are doubtful; see the notes after them.", "structure": {"origin_choice": 2, "cell": {"a": 5.121, "c": 11.624}, "sites": [["Bi", "4a", 0, 0.25, 0.125], ["V", "4b", 0, 0.25, 0.625], ["O", "16f", 0.1391, -0.001, 0.2963]], "relaxed_in": "r²SCAN", "starting_structure": "a calculated one from the Materials Project"}, "values": {"band_gap_by_G₀W₀_from_PBE_in_eV": 3.33, "least_direct_gap_by_G₀W₀_from_PBE_in_eV": 3.4, "excess_of_the_least_direct_gap_over_the_band_gap_by_G₀W₀_from_PBE_in_eV": 0.07}, "notes_on_the_results": {"notes": ["Band gap by G₀W₀: 3.33 eV, indirect, from a point near k = (0.32, 0.35, 0) to a point near k = (0.09, 0.5, 0.04). The least direct gap is 3.40 eV, at a point near k = (0.11, 0.46, 0). Here k is in the reciprocal axes of the conventional cell.", "In PBE, G₀W₀'s two edge states lie 2.18 eV apart. With bare exact exchange in place of PBE's exchange and correlation they would lie 12.5 eV apart, so screening takes back 9.2 eV. The quasiparticles' weights Z are 0.74 at the top and 0.72 at the bottom.", "Convergence: 64 k-points, with the screening and the empty bands cut off at 100 eV, give an unconverged 3.50 eV between the final edge states. Extrapolating the mesh, from 27 and 64 points, changes that by −0.01 eV. The DFT code's own correction for the incomplete basis, taken from two further runs on that finer mesh, one without it and one with it and with the program's own choice of bands and screening cutoff, changes those states' separation by −0.16 eV. An edge lies between the mesh's points, where the correction is interpolated. The numerical error is about ±0.25 eV, mostly from the basis. That error's share from the basis isn't measured for this crystal, but is taken as 40% of the correction, and at least 0.25 eV.", "The compact d levels of V converge very slowly with the basis in GW, so where they form a band edge, the gap rests on the DFT code's correction for that basis, and may be off by a few tenths of an eV. But its accuracy isn't established for V, where the error may be larger. Spin–orbit coupling narrows r²SCAN's gap by 0.14 eV."], "on_the_method": {"caveats": ["The compact d levels of V converge very slowly with the basis in GW, so where they form a band edge, the gap rests on the DFT code's correction for that basis, and may be off by a few tenths of an eV. But its accuracy isn't established for V, where the error may be larger.", "An edge lies between the mesh's points, where the correction is interpolated. The numerical error is about ±0.25 eV, mostly from the basis. That error's share from the basis isn't measured for this crystal, but is taken as 40% of the correction, and at least 0.25 eV."], "uncertainty_of_the_calculation": {"band gap": "0.25 eV"}}}, "run_times": {"this_calculation": ["G₀W₀@PBE quasiparticle energies with their ground state (12 atoms, 3×3×3 k-mesh, 398 bands, 100 eV screening cutoff): 3.1 min on 4 vCPUs (Intel Xeon).", "G₀W₀@PBE quasiparticle energies with their ground state (12 atoms, 4×4×4 k-mesh, 398 bands, 100 eV screening cutoff): 4.2 min on 16 vCPUs (Intel Xeon).", "G₀W₀@PBE quasiparticle energies without the basis correction, with their ground state (12 atoms, 4×4×4 k-mesh, 398 bands, 100 eV screening cutoff): 1.8 min on 4 vCPUs (Intel Xeon).", "G₀W₀@PBE quasiparticle energies with the basis correction, with their ground state (12 atoms, 4×4×4 k-mesh, 283 bands, 100 eV screening cutoff): 2.9 min on 4 vCPUs (Intel Xeon).", "r²SCAN single point with band energies, 2 runs (12 atoms, 75 k-points): 6 s (bands at 12 k-points) and 6 s (bands at 5 k-points) on 4 vCPUs (AMD EPYC).", "r²SCAN+SOC single point with band energies (12 atoms, 75 k-points, with a search for the band edges over many further k-points): 8 s on 16 vCPUs (Intel Xeon).", "Together these used 1.7 vCPU-hours."]}}